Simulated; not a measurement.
{"formula": "NH4H2PO3", "space_group": "P2_1/c", "property": "refractive index and optical absorption", "method": {"name": "r²SCAN+rVV10 by independent particles, moved to HSE06's gap, without excitons, local fields, phonons or spin–orbit coupling", "program": "dft", "known_error": "In our tests on three crystals of molecules or rare-gas atoms the refractive index was 6 to 9% too high, partly because their relaxed cells are denser than the measured ones."}, "notes": ["The onsets rest on HSE06's gap, which is too narrow in such crystals, and leave out excitons, which lower a real edge and so take back much of that error, or reverse it. In our two tests, that gap lay 0.3 and 0.4 eV above the measured edge of absorption.", "Coordinates of k are in the reciprocal axes of the conventional cell.", "The remaining notes are on the crystal's structure and ground state.", "In a crystal of molecules, the gap in r²SCAN+rVV10 was typically 35 to 45% narrower than by G₀W₀ in our tests."], "structure": {"cell": {"a": 6.23, "b": 7.864, "c": 8.831, "beta": 121.23}, "sites": [["N", "4e", 0.1032, 0.1299, 0.3815], ["H", "4e", 0.0787, 0.587, 0.1912], ["H", "4e", 0.1292, 0.2428, 0.3341], ["H", "4e", 0.1543, 0.1417, 0.512], ["H", "4e", 0.2174, 0.0404, 0.371], ["H", "4e", 0.3233, 0.7293, 0.9472], ["H", "4e", 0.3275, 0.0643, 0.0958], ["P", "4e", 0.4235, 0.5947, 0.6742], ["O", "4e", 0.2598, 0.7276, 0.5238], ["O", "4e", 0.3026, 0.1032, 0.7678], ["O", "4e", 0.3626, 0.6179, 0.8174]], "relaxed_in": "r²SCAN+rVV10", "starting_structure": "a calculated one from the Materials Project"}, "values": {"refractive_index_at_long_wavelengths": 1.55, "electronic_permittivity": 2.4, "refractive_index_at_589_nm": 1.56, "refractive_index_at_589_nm_by_polarisation": {"along b": 1.55, "at 58° from a": 1.55, "at 27° from c": 1.59}, "birefringence_at_long_wavelengths": 0.044, "birefringence_at_589_nm": 0.045, "abbe_number": 74, "onset_of_direct_absorption_at_1_per_μm_eV": 8.44, "onset_above_band_gap_eV": 0.08, "onset_of_direct_absorption_at_10_per_μm_eV": 8.73, "direct_absorption_at_589_nm_per_μm": 0, "efficiency_of_an_ideal_solar_cell_0.5_μm_thick_by_direct_absorption_percent": 0.0}, "ground_state": {"method": "r²SCAN+rVV10", "program": "dft", "energy_above_hull_meV_per_atom": 8, "magnetic_order": "none"}, "notes_on_the_results": {"notes": ["Every transition is moved up by 1.19 eV, which makes the least direct gap 8.43 eV, as in HSE06. The band gap in HSE06 is 8.37 eV, and without phonons nothing is absorbed between the two.", "The transition across r²SCAN+rVV10's least direct gap, at a point near k = (0.03, 0.06, 0.21), is weak: its Kane energy 2|p|²/m is 0.10 eV, as a mean over polarisations. The first transition at that point whose mean Kane energy is 1 eV or more lies 0.62 eV higher.", "Some polarisation reaches 1 per μm at 8.43 eV, and at 8.51 eV all of them do, a spread of 0.08 eV. The first polarisation lies at 24° from a and the last at 58° from c, 86° apart.", "Up to 15 eV, the mean ε₂, smoothed by 0.1 eV, has peaks of 2.7 at 10.0 eV and 2.9 at 12.8 eV."]}, "run_times": {"this_property": ["HSE06 single point with band energies (44 atoms, 20 k-points, bands at 7 k-points): 20 s on 16 vCPUs (AMD EPYC).", "r²SCAN+rVV10 single point with independent-particle optics (44 atoms, 48 k-points, 24-point k-mesh for the optics, 176 bands, k·p interpolation between the k-points): 28 s on 16 vCPUs (AMD EPYC).", "r²SCAN+rVV10 single point with independent-particle optics (44 atoms, 48 k-points, 1 k-point for the optics, 77 empty bands): 18 s on 16 vCPUs (AMD EPYC).", "Together these used 18 vCPU-minutes."]}}